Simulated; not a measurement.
{"formula": "BiAl2S4", "space_group": "P4/nnc", "property": "electronic permittivity and Born charges", "method": {"name": "HSE06 perturbation theory, with the ions held, on the structure from r²SCAN", "program": "dft", "known_error": "In our tests of HSE06 on 19 crystals without moments, the electronic permittivity was typically 2% from the measured one, and at worst 35% too low."}, "notes": ["Those differ slightly, which adds to the error of any difference between the runs, and can by itself fail a check.", "The indices and the reflectance, at normal incidence, hold well below the gap and above the vibrations, and the polarisability is by Clausius and Mossotti's relation. A single permittivity is a mean over directions, and the single index and the reflectance follow from the mean electronic permittivity. The principal indices are listed lowest first, and the birefringence is their spread.", "Tensors have x along a and y in the plane of a and b, and a Born tensor is that of the atom at its site's listed position, with a row for each direction of the field. An element's sites are numbered in the structure's order.", "The structure's stability wasn't tested in HSE06.", "The values leave out spin–orbit coupling.", "The remaining notes are on the crystal's structure and ground state.", "Without spin–orbit coupling, the gap in r²SCAN of a compound of Pb, Bi or Po can be far wider than the real one, as it is in PbTe and Bi₂Te₃.", "With spin–orbit coupling a gap in r²SCAN is usually too narrow, so it needn't be nearer the real one than the gap without."], "caution": "Some of these results are doubtful; see the notes after them.", "structure": {"origin_choice": 2, "cell": {"a": 7.621, "c": 11.944}, "sites": [["Bi", "4e", 0.25, 0.25, 0.1188], ["Al", "4c", 0.25, 0.75, 0.75], ["Al", "4d", 0.25, 0.75, 0], ["S", "16k", 0.0895, 0.5944, 0.6251]], "relaxed_in": "r²SCAN", "starting_structure": "a calculated one from the Materials Project"}, "values": {"electronic_permittivity": 5.63, "refractive_index": 2.37, "principal_refractive_indices": [2.295, 2.411, 2.411], "birefringence": 0.116, "reflectance_below_the_gap": 0.166, "electronic_polarisability_Å3_per_formula_unit": 25.1, "electronic_permittivity_tensor": [[5.81, 0, 0], [0, 5.81, 0], [0, 0, 5.27]], "born_charges_e": [{"site": "Bi", "mean": 3.37, "tensor": [[4.57, 0.77, 0], [-0.77, 4.57, 0], [0, 0, 0.98]]}, {"site": "Al1", "mean": 2.42, "tensor": [[3.23, 0, 0], [0, 1.06, 0], [0, 0, 2.98]]}, {"site": "Al2", "mean": 2.61, "tensor": [[2.19, -1.07, 0], [1.07, 2.19, 0], [0, 0, 3.43]]}, {"site": "S", "mean": -2.1, "tensor": [[-3.41, -0.4, 0.02], [0.09, -1.04, -0.05], [0.22, -0.08, -1.85]]}]}, "ground_state": {"method": "r²SCAN", "program": "dft", "energy_above_hull_meV_per_atom": 0, "magnetic_order": "none"}, "notes_on_the_results": {"notes": ["The field's k-mesh was a little too coarse. So HSE06's response is corrected by two thirds of the change that r²SCAN shows from that mesh to a converged one, since HSE06's electronic permittivity changed by about that share in our tests. Uncorrected, the mean electronic permittivity is 5.61."]}, "run_times": {"this_property": ["HSE06 single point (28 atoms, 4 k-points): 13 s on 16 vCPUs (AMD EPYC).", "HSE06 DFPT permittivity and Born charges with their ground state (28 atoms, 4 k-points): 9.1 min on 16 vCPUs (AMD EPYC).", "HSE06 DFPT permittivity and Born charges with their ground state (28 atoms, 18 k-points): 12 min on 32 vCPUs (AMD EPYC).", "r²SCAN DFPT permittivity and Born charges with their ground state, 2 runs (28 atoms): 47 s (4 k-points) and 79 s (18 k-points) on 16 vCPUs (AMD EPYC).", "r²SCAN DFPT permittivity and Born charges with their ground state (28 atoms, 18 k-points, 18-point k-mesh for the density and further k-points of its own for the field's response): 33 s on 16 vCPUs (AMD EPYC).", "Together these used 9.7 vCPU-hours."]}}